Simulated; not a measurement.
{"formula": "Ta5GeB2", "space_group": "I4/mcm", "property": "surface energy and work function", "of": {"face": "(1 0 1)", "termination": "half a plane of Ta, with Ta at 0.16 Å and B at 0.66 Å beneath it as cut"}, "method": {"name": "r²SCAN on a slab", "program": "dft", "known_error": "In our r²SCAN tests, work functions were 0.2 eV too low on average and up to 0.7 (37 faces of 16 crystals), and five elements' mean surface energies within 21% of measurement; compounds' are untested."}, "notes": ["The surface stress is rough: in our test on one face of a metal, it went from 0.8 to 1.9 N/m with the mesh and the thickness.", "The cut leaves half of one plane on each side, and a face that ends in a whole plane can have very different values.", "The cut breaks 38.8 Ta–Ta (2.82 to 3.34 Å), 14.6 Ta–B (2.41 to 2.49 Å), 12.1 Ta–Ge (2.67 to 2.90 Å) and 2.4 B–B (2.11 Å) bonds per nm², for the two new faces together.", "The slab is bare and stoichiometric. A learned potential (PET-OMat) chose its cut and starting positions, from which r²SCAN relaxed it. A reconstruction may have been missed, and no other thickness was tried.", "The values leave out spin–orbit coupling."], "values": {"surface_energy_J_per_m2": 3.42, "work_function_eV": 3.74, "tensile_surface_stress_averaged_over_directions_N_per_m": 3.0, "outer_atoms_move_out_from_slab_middle_A": {"Ta": -0.11}}, "structure": {"cell": {"a": 6.248, "c": 11.614}, "sites": [["Ta", "4c", 0, 0, 0], ["Ta", "16l", 0.166, 0.666, 0.1373], ["Ge", "4a", 0, 0, 0.25], ["B", "8h", 0.3803, 0.8803, 0]], "relaxed_in": "r²SCAN", "starting_structure": "a calculated one from the Materials Project", "slab": {"atoms": 64, "thickness_A": 11.0, "surface_cell": {"a": 7.3, "b": 11.46, "gamma": 99.8}}}, "ground_state": {"method": "r²SCAN", "program": "dft", "energy_above_hull_meV_per_atom": 0, "magnetic_order": "none"}, "notes_on_the_results": {"notes": ["Another cut of this face gives 3.28 J/m², as the mean of its two sides."]}, "run_times": {"this_property": ["The learned potential PET-OMat, first guess at the structure, which DFT may not use (16 atoms): 9 s on 4 vCPUs (Intel Xeon).", "The learned potential PET-OMat, screening and relaxations of candidate slabs, 3 runs (at most 112 atoms): from 62 s (1 face) to 4.9 min (13 faces) on 16 vCPUs (Intel Xeon), summing to 7.1 min.", "r²SCAN relaxation in a fixed cell (32 atoms, 36 k-points, cell with vacuum, 5 steps): 3.0 min on 4 vCPUs (Intel Xeon Platinum 8175M).", "r²SCAN relaxation in a fixed cell, 5 runs (cell with vacuum): from 43 s (64 atoms, 25 k-points, 6 steps) to 2.9 min (96 atoms, 20 k-points, 7 steps) on 16 vCPUs, summing to 8.6 min.", "r²SCAN single point, 5 runs: from 69 s (16 atoms, 972 k-points) to 4.2 min (32 atoms, 588 k-points) on 4 vCPUs, summing to 12 min.", "r²SCAN single point, 7 runs: from 35 s (16 atoms, 960 k-points) to 4.7 min (32 atoms, 480 k-points) on 16 vCPUs, summing to 16 min.", "Together these used 9.4 vCPU-hours.", "These runs were for 6 cuts of its faces together."]}}